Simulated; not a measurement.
{"formula": "Mg3Mo2Al18", "space_group": "Fd-3m", "property": "relaxed structure and formation energy", "method": {"name": "r²SCAN", "program": "dft", "known_error": "On alloys and other crystals with few anions or none in our tests, it missed measured formation enthalpies by 0.05 eV per atom and volumes by 1.5% on average. Its competing phases and elements may have used one too. Put on one zero, their energies agreed within 0.13 meV per atom in nine of ten, but about one magnetic run in fifty ended in another state."}, "notes": ["A learned potential took the relaxation's first steps, and DFT finished it. No distortion of lower symmetry was looked for, except any that an order of spins or orbitals brings, so the crystal may be unstable against one.", "The hull is built from a list of measured and predicted phases of these elements, in the same method. Most of those were relaxed by a learned potential and then loosely by DFT, which in a few left the potential's cell as it was.", "In our tests the cohesive energies of 22 transition metals missed by 0.4 eV per atom on average, and a compound carries its elements' errors in proportion.", "The states at the Fermi level are averaged over about 0.1 eV.", "A label such as Mg1 counts that element's sites, in the structure's order.", "The formation energy is relative to hcp Mg, bcc Mo and fcc Al.", "Our list of phases has no other structure of this formula, so none was compared."], "values": {"formation_energy_eV_per_atom": -0.156, "energy_above_hull_meV_per_atom": 0, "cohesive_energy_eV_per_atom": 3.68, "band_gap_eV": 0.0, "states_at_fermi_level_per_eV_per_atom": 0.28, "unenhanced_sommerfeld_coefficient_mJ_per_K2_per_mol_of_atoms": 0.67, "density_g_per_cm3": 3.23, "volume_Å3_per_atom": 16.79, "magnetic_order": "none", "dimensions_of_bonding": 3, "is_polar": false, "nearest_neighbours_Å": {"Mo–Al": 2.59, "Al–Al": 2.7, "Mg–Al": 3.1, "Mg–Mg": 3.15}, "neighbours": {"Mg1": "4 Mg at 3.15 Å and 12 Al at 3.20 Å", "Mg2": "12 Al at 3.10 Å and 2 Mg at 3.15 Å", "Mo": "12 Al (6 at 2.59 and 6 at 2.84 Å) [icosahedron]", "Al1": "2 Mo at 2.59 Å and 10 Al (2 at 2.70, 4 at 2.85 and 4 at 2.91 Å)", "Al2": "8 Al at 2.70 to 2.96 Å, 1 Mo at 2.84 Å and 3 Mg (2 at 3.10 and 1 at 3.20 Å)"}, "lowest_mixture_of_other_formulas": [{"formula": "MoAl5", "space_group": "P6_322", "share_of_atoms": 0.522, "formation_energy_eV_per_atom": -0.266, "structure_is_from": "the Materials Project"}, {"formula": "MgAl2", "space_group": "P6_3/mmc", "share_of_atoms": 0.391, "formation_energy_eV_per_atom": -0.012, "structure_is_from": "the Materials Project"}, {"formula": "Al", "share_of_atoms": 0.087}], "energy_above_that_mixture_meV_per_atom": -13}, "structure": {"origin_choice": 2, "cell": {"a": 14.565}, "sites": [["Mg", "8a", 0.125, 0.125, 0.125], ["Mg", "16c", 0, 0, 0], ["Mo", "16d", 0.5, 0.5, 0.5], ["Al", "48f", 0.4837, 0.125, 0.125], ["Al", "96g", 0.0588, 0.0588, 0.3238]], "relaxed_in": "r²SCAN", "before_relaxation": {"source": "a calculated one from the Materials Project", "space_group": "Fd-3m", "origin_choice": 2, "cell": {"a": 14.685}, "sites": [["Mg", "8a", 0.125, 0.125, 0.125], ["Mg", "16c", 0, 0, 0], ["Mo", "16d", 0.5, 0.5, 0.5], ["Al", "48f", 0.4844, 0.125, 0.125], ["Al", "96g", 0.0585, 0.0585, 0.324]]}}, "notes_on_the_results": {"notes": ["The relaxed crystal is itself among the listed phases, one from the Materials Project, and the Materials Project or the COD lists a sample in its space group.", "No lower state came from starting with parallel or opposed spins.", "Any gap is under 0.05 eV, as the valence and conduction bands touch or nearly do."]}, "run_times": {"relaxation_and_ground_state": ["The learned potential PET-MAD, first guess at the structure, which DFT may not use (46 atoms): 11 s on 4 vCPUs (AMD EPYC).", "r²SCAN single point (46 atoms, 16 k-points, spin-polarised): 25 s on 4 vCPUs (AMD EPYC).", "r²SCAN single point, 6 runs: from 7 s (46 atoms, 4×4×4 k-mesh, light settings) to 46 s (92 atoms, 32 k-points, spin-polarised, light settings) on 16 vCPUs, summing to 1.7 min.", "r²SCAN relaxation, 3 runs (46 atoms): from 10 s (3×3×3 k-mesh, 5 steps) to 25 s (5×5×5 k-mesh, 4 steps) on 16 vCPUs, summing to 48 s.", "r²SCAN single point with band energies (46 atoms, 4×4×4 k-mesh, bands at 32 k-points): 18 s on 16 vCPUs (AMD EPYC).", "Together these used 47 vCPU-minutes."]}}